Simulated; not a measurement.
{"formula": "WSe2", "space_group": "P-6m2", "property": "Seebeck coefficient against doping and temperature", "of": {"carriers": "holes"}, "method": {"name": "Boltzmann equation at a constant relaxation time, on r²SCAN's bands with spin–orbit coupling and without rVV10", "program": "The DFT code and BoltzTraP2 26.3.1", "known_error": "In our only tests with gaps over 1 eV in r²SCAN, on three oxides and TiCoSb, whose gaps reach 2.2 eV, it fell short of all 14 measured coefficients, typically by a third. Our checks add no k-points between the lines that a note describes, so a value can occasionally be off by several times what they show, above all where many bands cross near an edge, as in a supercell."}, "notes": ["Each mass is that of one parabolic band with as many holes and the same conductivity or Seebeck coefficient. Those are of the holes alone, and count the undoped crystal's own among them.", "The values without an axis are for grains of all orientations side by side.", "While one sign of carrier conducts, the coefficient depends on how the relaxation time changes with energy, and not on its length. The second set of values has scattering in proportion to the density of states, which in doped crystals missed measurements by more, nearly always falling short, and sometimes had the wrong sign.", "Doping only moves the Fermi level in the static crystal's bands, which is crude at 10²¹ per cm³. Phonon drag and polarons are left out, and whether the crystal can be so doped or so heated isn't calculated.", "The remaining notes are on the crystal's structure and ground state.", "The gap in r²SCAN+rVV10 is typically 20 to 30% too narrow, by our tests.", "With spin–orbit coupling a gap in r²SCAN+rVV10 is usually too narrow, so it needn't be nearer the real one than the gap without."], "caution": "Some of these results are doubtful; see the notes after them.", "structure": {"cell": {"a": 3.303, "c": 26.503}, "sites": [["W", "1a", 0, 0, 0], ["W", "1d", "1/3", "2/3", 0.5], ["W", "2g", 0, 0, 0.2517], ["Se", "2g", 0, 0, 0.4372], ["Se", "2h", "1/3", "2/3", 0.0628], ["Se", "2i", "2/3", "1/3", 0.1889], ["Se", "2i", "2/3", "1/3", 0.3145]], "relaxed_in": "r²SCAN+rVV10", "starting_structure": "a calculated one from the Open Quantum Materials Database"}, "values": {"net_doping_per_cm3": [1e+18, 1e+19, 1e+20, 1e+21], "seebeck_coefficient_microvolt_per_K": {"300 K": [479, 286, 142, 38], "600 K": [610, 414, 231, 75], "900 K": [609, 473, 281, 108]}, "seebeck_coefficient_with_scattering_by_density_of_states_microvolt_per_K": {"300 K": [422, 229, 71, 23], "600 K": [522, 326, 151, 44], "900 K": [558, 392, 206, 62]}, "seebeck_coefficient_by_axis_microvolt_per_K": {"a": {"300 K": [489, 295, 141, 38], "600 K": [613, 416, 232, 74], "900 K": [614, 474, 281, 106]}, "c": {"300 K": [433, 242, 149, null], "600 K": [594, 399, null, null], "900 K": [null, null, null, null]}}, "conductivity_over_relaxation_time_1e18_per_ohm_m_s": {"300 K": [0.029, 0.29, 2.9, 32], "600 K": [0.031, 0.31, 3.1, 31], "900 K": [0.033, 0.31, 3.1, 29]}, "conductivity_over_relaxation_time_by_axis_1e18_per_ohm_m_s": {"a": {"300 K": [0.036, 0.36, 3.9, 43], "600 K": [0.04, 0.4, 4.1, 41], "900 K": [0.043, 0.4, 4.1, 38]}, "c": {"300 K": [0.016, 0.15, 1.0, null], "600 K": [0.013, 0.12, null, null], "900 K": [null, null, null, null]}}, "undoped_seebeck_coefficient_microvolt_per_K": {"600 K": null, "900 K": null}, "undoped_seebeck_coefficient_with_scattering_by_density_of_states_microvolt_per_K": {"600 K": 144, "900 K": 180}, "undoped_seebeck_coefficient_by_axis_microvolt_per_K": {"a": {"600 K": null, "900 K": null}, "c": {"600 K": -417, "900 K": null}}, "undoped_conductivity_over_relaxation_time_1e18_per_ohm_m_s": {"600 K": 0.00018, "900 K": 0.012}, "undoped_conductivity_over_relaxation_time_by_axis_1e18_per_ohm_m_s": {"a": {"600 K": 0.00022, "900 K": 0.015}, "c": {"600 K": 0.0001, "900 K": null}}, "undoped_carriers_of_each_sign_per_cm3": {"600 K": 2500000000000000.0, "900 K": 1.9e+17}, "fermi_level_below_the_valence_band_top_eV": {"300 K": [-0.08, -0.01, 0.08, 0.29], "600 K": [-0.22, -0.09, 0.04, 0.28], "900 K": [-0.38, -0.2, -0.01, 0.27]}, "conductivity_mass_in_electron_masses": {"300 K": [0.96, 0.97, 0.96, 0.88], "600 K": [0.92, 0.92, 0.9, 0.91], "900 K": [0.91, 0.91, 0.91, 0.96]}, "seebeck_mass_in_electron_masses": {"300 K": [0.89, 0.91, 1.2, 1.3], "600 K": [1.2, 1.2, 1.3, 1.3], "900 K": [1.3, 1.3, 1.4, 1.3]}, "highest_power_factor_over_relaxation_time_1e10_W_per_m_K2_s": {"300 K": 9.3, "600 K": 23, "900 K": 37}, "doping_at_that_power_factor_per_cm3": {"300 K": 3e+20, "600 K": 4e+20, "900 K": 5e+20}, "seebeck_coefficient_at_that_power_factor_microvolt_per_K": {"300 K": 94, "600 K": 136, "900 K": 152}, "with_a_coefficient_of_at_least_100_microvolt_per_K": {"highest_power_factor_over_relaxation_time_1e10_W_per_m_K2_s": {"300 K": 9.2}, "doping_at_that_power_factor_per_cm3": {"300 K": 3e+20}, "seebeck_coefficient_at_that_power_factor_microvolt_per_K": {"300 K": 102}}, "gap_of_these_bands_eV": 1.08}, "ground_state": {"method": "r²SCAN+rVV10", "program": "dft", "energy_above_hull_meV_per_atom": 5, "magnetic_order": "none"}, "notes_on_the_results": {"notes": ["The undoped crystal's own electrons and holes change the coefficient by 10 μV/K or more up to 10¹⁸ per cm³ at 900 K, and the second set's often at heavier doping and lower temperature too. Those values hang on the gap, and on giving electrons and holes the same relaxation time. r²SCAN usually makes a gap too narrow. HSE06 gives these bands a gap of 1.42 eV.", "The bands have a gap of 1.08 eV, against a gap of 1.20 eV without spin–orbit coupling.", "The sums count the calculated bands' states within 1.2 eV of the band edges, with BoltzTraP2's limit on the Fermi function's argument (fd._FD_XMAX) set to 60. For the second set, our script finds the mean squared velocity at each energy in bins of 0.005 meV, on up to eight randomly shifted k-meshes.", "BoltzTraP2 interpolated the bands from 209 k-points that symmetry leaves distinct, and misses further points near the edges by about 2 meV. The crystal's lattice planes lie up to 26.5 Å apart, so each k-point near a band edge was put on a line of 16 across the zone, at right angles to those planes. As a check, the sums were repeated with lines of half as many, and with a Fourier series that is smoother from one line to the next, each time with other random shifts. That changes the given tables of Seebeck coefficients and conductivities by 5% or less, with a coefficient's size taken as at least 86 μV/K and at most 500. Any that it changes by over 5%, or doesn't give, is null, as is an axis's coefficient wherever its conductivity is. So is any mass or power factor that rests on one, or itself changes by over 10%, or whose best doping isn't settled.", "The undoped values hang on the gap, and the coefficient above all on the assumption that electrons and holes have the same relaxation time. At 600 K they hold only for a perfect crystal, since a real one's defects can outnumber so few carriers. At 300 K so few carriers cross the gap that they aren't given.", "The highest power factor is sought among the dopings of 10¹⁷ to 10²¹ per cm³ that give the coefficient the carriers' own sign, and leave the Fermi level within 0.5 eV of the gap. At 300 K its coefficient is under 100 μV/K in size, so the carriers' own conduction of heat would leave a poor thermoelectric.", "The remaining notes are on the crystal's structure and ground state.", "The crystal lies 5 meV per atom above another structure of this formula, a measured one (COD 9012193) in space group P6_3/mmc."]}, "run_times": {"this_property": ["r²SCAN single point, 2 runs (12 atoms): 8 s (49 k-points) and 29 s (242 k-points) on 4 vCPUs (AMD EPYC).", "r²SCAN single point with band energies, 2 runs (12 atoms, 49 k-points): 18 s (bands at 18 k-points) and 31 s (bands at 47 k-points) on 4 vCPUs (AMD EPYC).", "r²SCAN+SOC single point with band energies, 2 runs (12 atoms, 49 k-points): 13 s (bands at 32 k-points) and 41 s (bands at 61 k-points) on 16 vCPUs (AMD EPYC).", "r²SCAN+SOC single point with band energies (12 atoms, 49 k-points, bands at 3 k-points): 65 s on 4 vCPUs (Intel Xeon).", "r²SCAN+SOC single point with band energies (12 atoms, 49 k-points, bands at 159 k-points): 2.2 min on 16 vCPUs (Intel Xeon).", "BoltzTraP2, band interpolation and Boltzmann transport, 3 runs (12 atoms, 26 bands): from 50 s (117 irreducible k-points) to 2.2 min (209 irreducible k-points) on 4 vCPUs (AMD EPYC), summing to 4.6 min.", "Together these used 78 vCPU-minutes."]}}